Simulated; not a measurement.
{"formula": "Pb7PoBr12", "space_group": "R-3", "property": "Bader charges", "method": {"name": "r²SCAN+rVV10, with Bader's analysis of the density", "program": "our DFT code", "known_error": "In our tests on over 100 crystals, our DFT code's and VASP's mean charges of an element differed by 0.01 e in the median, and by about 0.3 e at most, in perchlorates, where our DFT code's match a calculation with all the electrons."}, "notes": ["Sites are numbered by element in the order of the structure's list, and are given only where an element's atoms differ by 0.05 e or more.", "A Bader charge is not an oxidation state: in a salt it's usually smaller, and in an alloy it also counts how the atoms share the space.", "Our own script averages the atoms' charges, and gives any maximum of the density on a bond between two like atoms of a non-metal or metalloid to those atoms.", "The values leave out spin–orbit coupling.", "The remaining notes are on the crystal's structure and ground state.", "Nearly all the compounds of Po from which the hull is built are copies of like elements' compounds, so a missing competing phase is likelier than usual.", "Without spin–orbit coupling, the gap in r²SCAN+rVV10 of a compound of Pb, Bi or Po can be far wider than the real one, as it is in PbTe and Bi₂Te₃.", "With spin–orbit coupling a gap in r²SCAN+rVV10 is usually too narrow, so it needn't be nearer the real one than the gap without."], "values": {"mean_charges_e": {"Pb": 1.13, "Po": -0.69, "Br": -0.6}, "charges_of_unlike_sites_e": {"Pb1": 1.17, "Pb2": 1.12}, "mean_basin_volumes_Å3": {"Pb": 26.0, "Po": 41.6, "Br": 42.1}}, "structure": {"cell": {"a": 15.858, "c": 10.626}, "sites": [["Pb", "3a", 0, 0, 0], ["Pb", "18f", 0.0477, 0.1855, 0.3206], ["Po", "3b", 0, 0, 0.5], ["Br", "18f", 0.0424, 0.1733, 0.8353], ["Br", "18f", 0.0382, 0.5917, 0.1583]], "relaxed_in": "r²SCAN+rVV10", "starting_structure": "a guess, made by putting other elements into another crystal's structure, with its cell estimated from like compounds, by learned potentials and a fit to DFT's volumes"}, "ground_state": {"method": "r²SCAN+rVV10", "program": "our DFT code", "energy_above_hull_meV_per_atom": 70, "magnetic_order": "none"}, "notes_on_the_results": {"notes": ["The basins leave out 6% of the cell, where the density is under 0.001 electrons per bohr³."]}, "run_times": {"this_property": ["Our DFT code, r²SCAN+rVV10 single point with Bader charges (20 atoms, 4×4×4 k-mesh): 24 s on 16 vCPUs (Intel Xeon)."]}}